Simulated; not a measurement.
{"formula": "Gd2BiAuO6", "space_group": "P-1", "property": "Mössbauer parameters", "of": {"nucleus": "155Gd"}, "method": {"name": "r²SCAN", "program": "dft", "known_error": "In our tests its isomer shifts missed 17 measured ones by 0.02 mm/s on average, of a range of 0.7."}, "notes": ["The parameters are for atoms at rest. Velocities are for the γ ray of 86.5 keV. The coupling is eQVzz, for the ground level's tabulated quadrupole moment Q of +1270 mb (Stone, IAEA, INDC(NDS)-0833, 2021).", "The isomer shift is against a source in SmPd₃, from the density at the nucleus by a straight line that is fitted to the measured shifts of 17 sites. Thirteen of those sites are in closely related silicides, and none is in an oxide. In our tests on three metals, Vzz was 0.4 to 1.6 times the measured one.", "Spin–orbit coupling is left out, which can move the gradients at and beside Gd, Bi and Au. In our tests it moved some heavy elements' by next to nothing, and Bi's in Bi₂Se₃ by over half.", "The gradients are those of the magnetic state, whose order, uneven filling of the orbitals or slight distortion can give a site a gradient or an asymmetry that the structure's symmetry forbids.", "The remaining notes are on the crystal's structure and ground state.", "r²SCAN can choose the wrong magnetic order, or give one to a crystal that really has none."], "structure": {"cell": {"a": 3.69, "b": 5.631, "c": 7.133, "alpha": 89.87, "beta": 103.03, "gamma": 91.55}, "sites": [["Gd", "2i", 0.389, 0.4716, 0.732], ["Bi", "1a", 0, 0, 0], ["Au", "1b", 0, 0, 0.5], ["O", "2i", 0.1295, 0.7948, 0.297], ["O", "2i", 0.1585, 0.3088, 0.3917], ["O", "2i", 0.477, 0.7359, 0.9755]], "relaxed_in": "r²SCAN", "starting_structure": "a calculated one, made by putting other elements into a structure from the Materials Project or the Crystallography Open Database and relaxing it with the learned potential PET-OMat"}, "values": {"sites": {"Gd": {"isomer_shift_mm_per_s": 0.51, "quadrupole_coupling_mm_per_s": -3.07, "Vzz_1e21_V_per_m2": -6.97, "asymmetry": 0.47, "Vzz_axis": "towards a neighbouring O"}}}, "ground_state": {"method": "r²SCAN", "program": "dft", "energy_above_hull_meV_per_atom": 35, "magnetic_order": "antiferromagnetic"}, "notes_on_the_results": {"notes": ["No hyperfine field is given, since in our tests at Eu and Gd its contact part was 3 to 8 times the whole measured field.", "The remaining notes are on the crystal's structure and ground state.", "At its size, the gap in r²SCAN is typically 20 to 40% too narrow, by our tests, and can be under half the real one."]}, "run_times": {"this_property": ["r²SCAN single point with electric field gradients (20 atoms, 128 k-points, spin-polarised): 51 s on 16 vCPUs (Intel Xeon)."]}}